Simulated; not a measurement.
{"formula": "Ce2InS5", "space_group": "Pbam", "property": "band gap", "method": {"name": "HSE06, without phonons or spin–orbit coupling", "program": "dft", "known_error": "We have no test on such magnets, and in our tests on 44 magnetic insulators of 3d metals HSE06 missed the measured gap by 0.7 eV on average."}, "notes": ["HSE06 with spin–orbit coupling isn't set up here for magnets.", "Spin–orbit coupling, which is left out, splits a partly filled f shell, and may change this gap markedly.", "Coordinates of k are in the reciprocal axes of the conventional cell.", "The remaining notes are on the crystal's structure and ground state.", "r²SCAN leaves the 4f electron of trivalent Ce at the Fermi level, which can make an insulator a metal. A partly filled 4f shell has several states in r²SCAN, and a calculation can end in one that is up to 0.1 eV per atom above the lowest.", "r²SCAN can give a metal moments that are too large, or that the real one lacks, and can choose the wrong order."], "caution": "Some of these results are doubtful; see the notes after them.", "values": {"band_gap_eV": 0.5, "gap_type": "indirect", "valence_top_at": "zone-boundary point k = (0.5, 0, 0)", "conduction_bottom_at": "zone-boundary point k = (0, 0.5, 0)", "least_direct_gap_eV": 0.63, "least_direct_gap_at": "zone-boundary point k = (0, 0.5, 0)", "band_gap_with_spin_orbit_eV": null, "sizes_of_the_largest_moments_within_atomic_spheres_μB": {"Ce": 0.9, "S": 0.43}}, "structure": {"cell": {"a": 7.701, "b": 11.579, "c": 3.919}, "sites": [["Ce", "4g", 0.0288, 0.3243, 0], ["In", "2b", 0, 0, 0.5], ["S", "2d", 0, 0.5, 0.5], ["S", "4g", 0.1707, 0.0943, 0], ["S", "4h", 0.18, 0.8029, 0.5]], "relaxed_in": "r²SCAN", "starting_structure": "a calculated one from the Alexandria database"}, "ground_state": {"method": "r²SCAN", "program": "dft", "energy_above_hull_meV_per_atom": 32, "band_gap_eV": 0.0, "magnetic_order": "antiferromagnetic", "kind_of_order_is_decided_in_this_method": false}, "notes_on_the_results": {"notes": ["HSE06's state is the lower of two that were found with the d or f orbitals filled differently, by 38 meV per atom.", "HSE06's run for the gap ends with other moments than the ground state's: the moment on one S goes from 0.05 to 0.43 μB.", "The structure was relaxed as a metal's, since r²SCAN leaves it no gap.", "The remaining notes are on the crystal's structure and ground state.", "The magnetic order is undecided, since the lowest states are too close to rank with confidence."]}, "run_times": {"this_property": ["HSE06 single point with band energies (16 atoms, 48 k-points, bands at 2 k-points, spin-polarised): 32 min on 16 vCPUs (AMD EPYC).", "HSE06 single point with band energies, 2 runs (16 atoms, 48 k-points, spin-polarised): 98 min (bands at 8 k-points) and 2.5 h (bands at 3 k-points) on 32 vCPUs (Intel Xeon).", "PBEsol+U single point, 2 runs (16 atoms, 8 k-points, spin-polarised): 24 to 64 s each on 4 vCPUs (AMD EPYC).", "PBEsol+U search for the lowest filling of the orbitals (16 atoms, 8 k-points, spin-polarised, light settings): 58 s on 4 vCPUs (AMD EPYC).", "Together these used 140 vCPU-hours."]}}